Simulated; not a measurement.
{"formula": "Sr2AgIn7", "space_group": "P-4m2", "property": "relaxed structure and formation energy", "method": {"name": "r²SCAN", "program": "dft", "known_error": "On alloys and other crystals with few anions or none in our tests, it missed measured formation enthalpies by 0.05 eV per atom and volumes by 1.5% on average. Its competing phases and elements may have used any of our builds. Put on one zero, their energies agreed within 0.13 meV per atom in nine of ten, but about one magnetic run in fifty ended in another state."}, "notes": ["A learned potential took the relaxation's first steps, and DFT finished it. No distortion of lower symmetry was looked for, except any that an order of spins or orbitals brings, so the crystal may be unstable against one.", "The hull is built from a list of measured and predicted phases of these elements, in the same method. Most of those were relaxed by a learned potential and then loosely by DFT, which in a few left the potential's cell as it was.", "In our tests the cohesive energies of 22 transition metals missed by 0.4 eV per atom on average, and a compound carries its elements' errors in proportion.", "The states at the Fermi level are averaged over about 0.1 eV.", "A label such as In1 counts that element's sites, in the structure's order.", "The formation energy is relative to fcc Sr (ferromagnetic in r²SCAN, unlike the real metal; the moments lower that metal by about 8 meV per Sr atom), fcc Ag and tetragonal In.", "Our list of phases has no other structure of this formula, so none was compared."], "structure": {"cell": {"a": 4.745, "c": 12.399}, "sites": [["Sr", "2g", 0, 0.5, 0.2394], ["Ag", "1a", 0, 0, 0], ["In", "1b", 0.5, 0.5, 0], ["In", "1c", 0.5, 0.5, 0.5], ["In", "1d", 0, 0, 0.5], ["In", "2g", 0, 0.5, 0.6429], ["In", "2g", 0, 0.5, 0.8694]], "relaxed_in": "r²SCAN", "before_relaxation": {"source": "a calculated one from the Alexandria database", "space_group": "P-4m2", "cell": {"a": 4.787, "c": 12.47}, "sites": [["Sr", "2g", 0, 0.5, 0.2408], ["Ag", "1a", 0, 0, 0], ["In", "1b", 0.5, 0.5, 0], ["In", "1c", 0.5, 0.5, 0.5], ["In", "1d", 0, 0, 0.5], ["In", "2g", 0, 0.5, 0.6432], ["In", "2g", 0, 0.5, 0.869]]}}, "values": {"formation_energy_eV_per_atom": -0.402, "energy_above_hull_meV_per_atom": 9, "cohesive_energy_eV_per_atom": 2.73, "band_gap_eV": 0.0, "states_at_fermi_level_per_eV_per_atom": 0.25, "unenhanced_sommerfeld_coefficient_mJ_per_K2_per_mol_of_atoms": 0.59, "density_g_per_cm3": 6.46, "volume_Å3_per_atom": 27.92, "magnetic_order": "none", "dimensions_of_bonding": 3, "is_polar": false, "nearest_neighbours_Å": {"In–In": 2.81, "Ag–In": 2.87, "Sr–In": 3.62}, "neighbours": {"Sr": "14 In at 3.62 to 4.01 Å and 2 Ag at 3.80 Å", "Ag": "8 In (4 at 2.87 and 4 at 3.36 Å) and 4 Sr at 3.80 Å [distorted cuboctahedron]", "In1": "4 In at 2.87 Å, 4 Ag at 3.36 Å and 4 Sr at 3.80 Å [distorted cuboctahedron]", "In2 and In3": "8 In (4 at 2.96 and 4 at 3.36 Å) and 4 Sr at 4.01 Å [distorted cuboctahedron]", "In4": "5 In (1 at 2.81 and 4 at 2.96 Å) and 4 Sr at 3.66 Å", "In5": "3 In (1 at 2.81 and 2 at 2.87 Å), 2 Ag at 2.87 Å and 4 Sr at 3.62 Å"}, "lowest_mixture_of_other_formulas": [{"formula": "SrIn4", "space_group": "I4/mmm", "share_of_atoms": 0.5, "formation_energy_eV_per_atom": -0.407, "structure_is_from": "the Materials Project"}, {"formula": "SrAgIn3", "space_group": "I4mm", "share_of_atoms": 0.5, "formation_energy_eV_per_atom": -0.415, "structure_is_by_analogy": true}], "energy_above_that_mixture_meV_per_atom": 9}, "notes_on_the_results": {"notes": ["The relaxed crystal is itself among the listed phases, one from Alexandria.", "No moments survive from a start with parallel spins."]}, "run_times": {"relaxation_and_ground_state": ["The learned potential PET-MAD, first guess at the structure, which DFT may not use (10 atoms): 17 s on 4 vCPUs (AMD EPYC).", "r²SCAN single point, 4 runs (10 atoms): from 13 s (128 k-points, light settings) to 28 s (324 k-points) on 4 vCPUs (AMD EPYC), summing to 79 s.", "r²SCAN relaxation (10 atoms, 128 k-points, 5 steps): 26 s on 4 vCPUs (AMD EPYC).", "r²SCAN relaxation (10 atoms, 324 k-points, 5 steps): 20 s on 16 vCPUs (AMD EPYC).", "r²SCAN single point with band energies (10 atoms, 196 k-points, bands at 102 k-points): 13 s on 16 vCPUs (AMD EPYC).", "Together these used 17 vCPU-minutes."]}}